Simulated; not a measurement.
{"formula": "La2ScRhO6", "space_group": "P2_1/c", "property": "band gap under pressure", "method": {"name": "r²SCAN, from cells of slightly less and more volume with the shape and atoms relaxed, at 0 K", "program": "dft", "known_error": "In our tests of r²SCAN on nine mostly stiff crystals without moments, the gap's dE/d ln V was on average 1.0 eV from the measured one and its dE/dP 7 meV per GPa, though a soft crystal's error per GPa can be many times that."}, "notes": ["The remaining notes are on the crystal's structure and ground state.", "In our tests on compounds of Rh, Ir, Pd, Pt or Au with oxygen or a halogen, the gap in r²SCAN was typically 30 to 50% narrower than HSE06's, which may itself be too wide."], "values": {"gap_slope_with_pressure_meV_per_GPa": 17.2, "gap_slope_with_log_volume_eV": -3.08, "least_direct_gap_slope_with_log_volume_eV": -3.02, "hydrostatic_bulk_modulus_GPa": 179}, "structure": {"cell": {"a": 5.618, "b": 5.716, "c": 9.741, "beta": 124.95}, "sites": [["La", "4e", 0.2611, 0.0455, 0.7507], ["Sc", "2a", 0, 0, 0], ["Rh", "2d", 0.5, 0, 0.5], ["O", "4e", 0.1636, 0.0239, 0.2518], ["O", "4e", 0.255, 0.7062, 0.0472], ["O", "4e", 0.3422, 0.2083, 0.0461]], "relaxed_in": "r²SCAN", "starting_structure": "a guess, made by putting other elements into another crystal's structure, and relaxing or resizing it with learned potentials"}, "ground_state": {"method": "r²SCAN", "program": "dft", "energy_above_hull_meV_per_atom": 0, "band_gap_eV": 2.11, "magnetic_order": "none"}, "notes_on_the_results": {"notes": ["With 2% less and more volume (steps of 0.02 in ln V), and the shape and atoms relaxed, the pressure changes by +3.73 and −3.42 GPa, which is a bulk modulus of 179 GPa. Each 1% of volume changes a by 0.25%, b by 0.43% and c by 0.28%, and the angles too.", "The r²SCAN gap changes by +63 meV when squeezed and by −60 meV when stretched, so dE/d ln V is −3.08 eV and dE/dP is 17.2 meV per GPa.", "The least direct gap changes by +61 meV when squeezed and by −59 meV when stretched, so its dE/d ln V is −3.02 eV and its dE/dP is 16.9 meV per GPa."]}, "run_times": {"this_property": ["r²SCAN relaxation in a fixed cell, 7 runs (20 atoms, 150 k-points): from 17 s (2 steps) to 32 s (4 steps) on 16 vCPUs (AMD EPYC), summing to 2.7 min.", "r²SCAN single point with band energies, 3 runs (20 atoms, 36 k-points, bands at 59 k-points): 9 to 10 s each on 16 vCPUs (AMD EPYC), summing to 28 s.", "Together these used 51 vCPU-minutes."]}}